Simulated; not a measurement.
{"formula": "Rb2MgCdCl6", "space_group": "R-3m", "property": "effective masses", "method": {"name": "r²SCAN+rVV10 without spin–orbit coupling or phonons, as the bare bands' conductivity masses, averaged over each edge's carriers at 300 K", "program": "The DFT code and BoltzTraP2 26.3.1", "known_error": "In our tests against HSE06 with spin–orbit coupling, r²SCAN's mean masses were 8% off for the electrons of 12 semiconductors and 13% off for the holes of nine, which were mostly too light."}, "notes": ["A carrier's mass is the harmonic mean over directions.", "The distance to the next band is the least at one k-point, among the states within 0.1 eV of the edge.", "The remaining notes are on the crystal's structure and ground state.", "The gap of a halide in r²SCAN+rVV10 is typically 25 to 35% too narrow, by our tests."], "structure": {"cell": {"a": 7.141, "c": 36.244}, "sites": [["Rb", "6c", 0, 0, 0.1259], ["Rb", "6c", 0, 0, 0.2904], ["Mg", "3a", 0, 0, 0], ["Mg", "3b", 0, 0, 0.5], ["Cd", "6c", 0, 0, 0.413], ["Cl", "18h", 0.1635, 0.8365, 0.4592], ["Cl", "18h", 0.162, 0.838, 0.0397]], "relaxed_in": "r²SCAN+rVV10", "starting_structure": "a calculated one from the Alexandria database"}, "values": {"electron_mass_mₑ": 0.52, "electron_masses_by_direction_mₑ": {"in the ab plane": 0.42, "along c": 0.96}, "electron_density_of_states_mass_mₑ": 0.53, "effective_density_of_conduction_states_at_300_K_per_cm3": 9.7e+18, "conduction_bottom_at": "Γ", "distance_to_the_next_conduction_band_eV": 0.75, "hole_mass_mₑ": 2.9, "hole_masses_by_direction_mₑ": {"in the ab plane": 2.1, "along c": 19}, "hole_density_of_states_mass_mₑ": 6.4, "effective_density_of_valence_states_at_300_K_per_cm3": 4e+20, "valence_top_at": "Γ", "distance_to_the_next_valence_band_eV": 0.0}, "ground_state": {"method": "r²SCAN+rVV10", "program": "dft", "energy_above_hull_meV_per_atom": 18, "magnetic_order": "none"}, "run_times": {"this_property": ["r²SCAN+rVV10 single point with band energies, 6 runs (20 atoms, 25 k-points): from 8 s (bands at 40 k-points) to 45 s (bands at 320 k-points) on 16 vCPUs, summing to 2.8 min.", "BoltzTraP2, band interpolation and Boltzmann transport (20 atoms, 14 bands, 395 irreducible k-points): 15 s on 4 vCPUs (AMD EPYC).", "Together these used 46 vCPU-minutes."]}}